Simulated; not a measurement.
{"formula": "BaSrSn2", "space_group": "Amm2", "property": "orbital make-up of the electronic states", "method": {"name": "r²SCAN, with Löwdin's projections of the states", "program": "our DFT code", "known_error": "In our tests on 61 crystals, our DFT code and VASP agreed within 0.05 eV on a centre and 1 point on a share nine times in ten, but another choice of orbitals often changes a share by 10 to 60% of itself, and typically moves a centre by 0.1 eV, or by 0.3 for an early metal's d and 0.7 for a metal's p."}, "notes": ["Our DFT code projects the states on free atoms' orbitals, made orthogonal by Löwdin's method, and our own script averages over energy, so counts and shares are approximate.", "A shell's centre is the mean energy of the middle 80% of its filled states, over all its element's atoms, and its marks are the means around their 10% and 90% points. Its count includes its share of the bonds, so a formally empty shell has one too.", "Energies are from the Fermi level, and states are counted down to −17 eV. A shell may have gaps between its marks, so its centre is a mean and needn't be a level. Weight in a distant band can pull a mark far out, and the centre too.", "Densities of states are of both spins, and are converged to about 5%, except beside narrow peaks and in dips. Those at the Fermi level are averaged over about 0.1 eV, so beside a steep edge they take in its tail.", "The rest of the states lies in shells that aren't named, such as most elements' outer s, or in no orbital, as between the atoms. Most metals' empty p shells aren't projected on, so their neighbours' counts and shares take in part of that weight.", "The empty d shells of Ba and Sr are projected on for the shares, and not for the counts.", "The d shells of Ba and Sr are wide enough to take in part of the neighbours' states, so their weight at the Fermi level can be too high.", "These states are calculated without spin–orbit coupling, which would split Ba 5p and Sn 5p."], "structure": {"cell": {"a": 4.625, "b": 5.223, "c": 12.425}, "sites": [["Ba", "2a", 0, 0, 0], ["Sr", "2b", 0.5, 0, 0.269], ["Sn", "2a", 0, 0, 0.7147], ["Sn", "2b", 0.5, 0, 0.5645]], "relaxed_in": "r²SCAN", "starting_structure": "a calculated one from the Open Quantum Materials Database"}, "values": {"filled_shells": {"Ba 5p": {"electrons_per_atom": 6.0, "centre_eV": -14.18, "lower_mark_eV": -14.3, "upper_mark_eV": -14.0}, "Sn 5s": {"electrons_per_atom": 1.6, "centre_eV": -7.26, "lower_mark_eV": -8.9, "upper_mark_eV": -4.7}, "Sn 5p": {"electrons_per_atom": 3.6, "centre_eV": -1.98, "lower_mark_eV": -5.0, "upper_mark_eV": -0.9}}, "states_at_the_fermi_level_per_eV_per_atom": 0.3, "mean_states_per_eV_per_atom_in_ranges_from_the_fermi_level": {"−1.5 to 0 eV": 0.5, "−0.3 to 0 eV": 0.27, "0 to 0.3 eV": 0.41, "0 to 1.5 eV": 0.65}, "shares_at_the_fermi_level_percent": {"Ba 5d": 36, "Sn 5p": 31, "Sr 4d": 21, "Sn 5s": 4, "the rest": 9}, "states_at_the_fermi_level_per_eV_per_atom_of_its_element": {"Ba 5d": 0.42, "Sr 4d": 0.25, "Sn 5s": 0.022, "Sn 5p": 0.19}}, "ground_state": {"method": "r²SCAN", "program": "our DFT code", "energy_above_hull_meV_per_atom": 9, "magnetic_order": "none"}, "notes_on_the_results": {"notes": ["Within 1.5 eV of the Fermi level the density of states, per eV and atom and averaged over about 0.1 eV, is highest (1.19) at the lower end of that range. Within 1.5 eV of the Fermi level it is lowest (0.19) at −0.40 eV."]}, "run_times": {"this_property": ["Our DFT code, r²SCAN single point with density of states, 2 runs (4 atoms, 8×8×8 k-mesh, 14×14×14 k-mesh for the density of states): 22 to 30 s each on 16 vCPUs (AMD EPYC).", "Of these, the runs added for the analysis of the shells (methods run: r²SCAN) used 5.9 vCPU-minutes.", "Of these, the runs added for the analysis of the Fermi level (methods run: r²SCAN) used 8.0 vCPU-minutes.", "A calculation may also rest on runs that weren't added for it."]}}